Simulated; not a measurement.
{"formula": "La3Ir2Cu2Ge4", "space_group": "Immm", "property": "electric field gradients and quadrupole couplings", "method": {"name": "r²SCAN", "program": "dft", "known_error": "These runs use's own PAW data, which differ from the ground state's."}, "notes": ["The gradients are for atoms at rest. Vzz is the tensor's principal value of largest size. A coupling is the size of eQVzz/h, for the isotope's tabulated quadrupole moment Q (Stone, IAEA, INDC(NDS)-0833, 2021). A site's number counts its element's sites in the structure's order.", "Spin–orbit coupling is left out, which can move the gradients at and beside Ir. In our tests it moved some heavy elements' by next to nothing, and Bi's in Bi₂Se₃ by over half."], "caution": "Some of these results are doubtful; see the notes after them.", "values": {"sites": {"La1": {"Vzz_1e21_V_per_m2": 3.29, "asymmetry": 0.0, "isotope": "139La", "quadrupole_coupling_size_MHz": 16.4, "highest_NQR_line_MHz": 3.51}, "La2": {"Vzz_1e21_V_per_m2": 7.01, "asymmetry": 0.89, "isotope": "139La", "quadrupole_coupling_size_MHz": 34.9, "highest_NQR_line_MHz": 6.85}, "Ir": {"Vzz_1e21_V_per_m2": -5.58, "asymmetry": 0.17, "Vzz_axis": "along c", "isotope": "191Ir", "quadrupole_coupling_size_MHz": 110, "highest_NQR_line_MHz": 55.3}, "Cu": {"Vzz_1e21_V_per_m2": 6.1, "asymmetry": 0.37, "isotope": "63Cu", "quadrupole_coupling_size_MHz": 32.4, "highest_NQR_line_MHz": 16.6}, "Ge1": {"Vzz_1e21_V_per_m2": 9.64, "asymmetry": 0.03, "isotope": "73Ge", "quadrupole_coupling_size_MHz": 45.7, "highest_NQR_line_MHz": 7.61}, "Ge2": {"Vzz_1e21_V_per_m2": -2.17, "asymmetry": 0.17, "isotope": "73Ge", "quadrupole_coupling_size_MHz": 10.3, "highest_NQR_line_MHz": 1.71}}}, "structure": {"cell": {"a": 4.25, "b": 4.224, "c": 24.878}, "sites": [["La", "2a", 0, 0, 0], ["La", "4j", 0.5, 0, 0.3511], ["Ir", "4i", 0, 0, 0.2493], ["Cu", "4j", 0.5, 0, 0.0967], ["Ge", "4i", 0, 0, 0.4486], ["Ge", "4j", 0.5, 0, 0.1958]], "relaxed_in": "r²SCAN", "starting_structure": "a guess, made by putting other elements into another crystal's structure, and relaxing or resizing it with learned potentials"}, "ground_state": {"method": "r²SCAN", "program": "dft", "energy_above_hull_meV_per_atom": 0, "magnetic_order": "none"}, "notes_on_the_results": {"notes": ["By Löwdin's projections in the DFT code, Ir's d orbitals hold 8.04 electrons, and dxy + dx²−y² − (dxz + dyz)/2 − dz² is −0.17, with z along the axis of Vzz. These counts move charge from anions to cations, so they compare only between sites with like neighbours, and to about 0.03 electron. A positive imbalance makes Vzz more positive, but uneven p orbitals, which aren't counted, often outweigh it.", "The gradient at Ir is less sure than the known error says.", "At La1, La2, Cu, Ge1 and Ge2, a coarser mesh of k-points may change the gradient by up to a quarter, or by 0.04 × 10²¹ V/m² where it is small.", "Where the asymmetry is near 1, Vzz's sign and axis say little."]}, "run_times": {"this_property": ["r²SCAN single point with electric field gradients (11 atoms, 880 k-points): 3.5 min on 4 vCPUs (Intel Xeon).", "r²SCAN single point with electric field gradients on a coarser k-mesh as a check (11 atoms, 400 k-points): 41 s on 4 vCPUs (Intel Xeon).", "r²SCAN single point (11 atoms, 400 k-points): 67 s on 4 vCPUs (AMD EPYC).", "Together these used 21 vCPU-minutes."]}}